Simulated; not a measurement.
{"formula": "C6H6CdN8O4", "space_group": "C2/c", "property": "effective masses", "method": {"name": "r²SCAN+rVV10 without spin–orbit coupling or phonons, as the bare bands' conductivity masses, averaged over each edge's carriers at 300 K", "program": "The DFT code and BoltzTraP2 26.3.1"}, "notes": ["A carrier's mass is the harmonic mean over directions.", "The distance to the next band is the least at one k-point, among the states within 0.1 eV of the edge.", "Values are capped at 50 mₑ. A heavier mass is only rough, and the interpolation's noise can make it far too light.", "Coordinates of k are in the reciprocal axes of the conventional cell.", "The remaining notes are on the crystal's structure and ground state.", "The gap in r²SCAN+rVV10 is typically 20 to 30% too narrow, by our tests."], "caution": "Some of these results are doubtful; see the notes after them.", "structure": {"cell": {"a": 14.634, "b": 8.61, "c": 9.43, "beta": 117.33}, "sites": [["Cd", "4e", 0, 0.0374, 0.25], ["C", "8f", 0.0334, 0.2341, 0.5482], ["C", "8f", 0.0882, 0.3557, 0.6789], ["C", "8f", 0.2241, 0.106, 0.245], ["O", "8f", 0.0337, 0.1541, 0.9377], ["O", "8f", 0.0573, 0.2278, 0.4369], ["N", "8f", 0.1629, 0.4736, 0.055], ["N", "8f", 0.1747, 0.0231, 0.3056], ["N", "8f", 0.1757, 0.4241, 0.6702], ["N", "8f", 0.2469, 0.0576, 0.9297], ["H", "8f", 0.0332, 0.4481, 0.6629], ["H", "8f", 0.1138, 0.3044, 0.7967], ["H", "8f", 0.1898, 0.1795, 0.141]], "relaxed_in": "r²SCAN+rVV10", "starting_structure": "a measured one from the Crystallography Open Database"}, "values": {"electron_mass_mₑ": 21, "electron_masses_by_direction_mₑ": {"at 8° from the normal to the bc plane": 12, "along b": 28, "at 8° from c": 48}, "electron_density_of_states_mass_mₑ": 20, "effective_density_of_conduction_states_at_300_K_per_cm3": 2.2e+21, "conduction_bottom_at": "near k = (0.35, 0.24, −0.27)", "distance_to_the_next_conduction_band_eV": 0.0, "hole_mass_mₑ": 16, "hole_masses_by_direction_mₑ": {"at 10° from c": 6.4, "at 10° from the normal to the bc plane": 40, "along b": "over 50"}, "hole_density_of_states_mass_mₑ": 17, "effective_density_of_valence_states_at_300_K_per_cm3": 1.7e+21, "valence_top_at": "Γ", "distance_to_the_next_valence_band_eV": 0.0}, "ground_state": {"method": "r²SCAN+rVV10", "program": "dft", "energy_above_hull_meV_per_atom": 278, "magnetic_order": "none"}, "notes_on_the_results": {"notes": ["The conduction band comes within 0.02 eV of its bottom at Γ too.", "Holes, whose edge lies at Γ: 6.44 mₑ at 10° from c, 39.6 at 10° from the normal to the bc plane and 120 along b, with a harmonic mean of 15.9. Their density-of-states mass, with all bands and valleys, is 16.5 mₑ. At the edge's own wavevector, the next band lies 0.06 eV lower. Among the states within 0.1 eV of the edge, that vertical distance falls to zero.", "HSE06 puts the conduction bottom near k = (0.29, 0.24, −0.2), so the electrons' masses may differ from these.", "HSE06 puts the valence top at zone-boundary point k = (1, 0, 0), so the holes' masses may differ from these."], "on_the_method": {"known_error": "We have no test on bands as narrow as its electrons' and holes', whose masses depend strongly on the functional, and whose real carriers often hop as small polarons."}}, "run_times": {"this_property": ["r²SCAN+rVV10 single point with band energies, 6 runs (50 atoms, 24 k-points): from 11 s (bands at 1 k-point) to 56 s (bands at 320 k-points) on 16 vCPUs (AMD EPYC), summing to 3.9 min.", "BoltzTraP2, band interpolation and Boltzmann transport (50 atoms, 12 bands, 493 irreducible k-points): 8 s on 4 vCPUs (AMD EPYC).", "Together these used 63 vCPU-minutes."]}}